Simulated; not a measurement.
{"formula": "ScFeGa", "space_group": "Amm2", "property": "magnetic ground state among collinear orders", "method": {"name": "r²SCAN", "program": "dft", "known_error": "On metals of V to Ni other than oxides and halides in our tests, it told rightly whether a magnet has a net moment or is an antiferromagnet in 82 of 96, made strong magnets' net moments 14% too large on average, and gave moments to 13 of 22 that have no magnetic order. Its competing phases and elements may have used any of our builds. Put on one zero, their energies agreed within 0.13 meV per atom in nine of ten, but about one magnetic run in fifty ended in another state."}, "notes": ["The moments are spins alone, and a site's is that within a sphere whose radius is about 0.4 of its atom's shortest bond.", "A label such as Sc1 counts that element's sites, in the structure's order.", "Moments that are too large can reverse the polarisation's sign, as they do in iron.", "r²SCAN puts the magnetic metals Cr, Fe and Co too low in energy beside many of their compounds, so one that has been made can seem unstable, most of all where that element is among its competing phases.", "In our tests r²SCAN made most magnetic metals' net moments too large, a few by over half. A weak moment can be several times too large, and even a large one may not be real."], "caution": "Some of these results are doubtful; see the notes after them.", "values": {"magnetic_order": "ferromagnetic", "kind_of_order_is_decided_in_this_method": true, "net_moment_μB_per_formula_unit": 1.72, "magnetisation_T": 0.42, "site_moments_μB": {"Sc1": -0.49, "Sc2": -0.3, "Fe1": 2.52, "Fe2": 2.54, "Fe3": 2.5, "Ga1": -0.03}, "spin_polarisation_at_fermi_level_percent": -23, "list_of_orders": [{"order": "parallel spins", "energy_meV_per_magnetic_atom": 0}, {"order": "spins opposed in none of the Fe3–Fe3 pairs at 2.42 Å, none of the Fe1–Fe3 pairs at 2.63 Å and all of the Fe2–Fe3 pairs at 4.47 Å", "energy_meV_per_magnetic_atom": 12.4}, {"order": "spins opposed in none of the Fe3–Fe3 pairs at 2.42 Å, none of the Fe1–Fe3 pairs at 2.63 Å and half of the Fe2–Fe3 pairs at 4.47 Å", "energy_meV_per_magnetic_atom": 15.2}, {"order": "spins opposed in all of the Fe3–Fe3 pairs at 2.42 Å, none of the Fe1–Fe3 pairs at 2.63 Å and all of the Fe2–Fe3 pairs at 4.47 Å", "energy_meV_per_magnetic_atom": 205}]}, "structure": {"cell": {"a": 8.4, "b": 5.154, "c": 8.773}, "sites": [["Sc", "4c", 0.1769, 0, 0], ["Sc", "4c", 0.3058, 0, 0.3381], ["Fe", "2a", 0, 0, 0.4994], ["Fe", "2b", 0.5, 0, 0.838], ["Fe", "4d", 0, 0.2351, 0.256], ["Ga", "4c", 0.2401, 0, 0.6773], ["Ga", "4e", 0.5, 0.2439, 0.0825]], "relaxed_in": "r²SCAN", "starting_structure": "a guess, made by putting other elements into another crystal's structure, and relaxing or resizing it with learned potentials"}, "ground_state": {"method": "r²SCAN", "program": "dft", "energy_above_hull_meV_per_atom": 37}, "notes_on_the_results": {"notes": ["By their coarse meshes of k-points, the list's energies can be several meV off.", "The polarisation is averaged over about 0.1 eV, and is negative since it favours the minority spin.", "The opposed moments on Sc are too small to count in the order's name, and over 0.5 μB they would make it ferrimagnetic.", "This is the lowest state found from 18 collinear starts. The list's distances and energies, per Fe, are from rougher runs with fewer k-points, on the structure relaxed from parallel spins. With the two compared states relaxed and with the full k-points, the best other state lies 5.3 meV per Fe higher. The list leaves out further states, from +89 up."]}}